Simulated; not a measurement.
{"formula": "Na3NpO4(OH)2·2H2O", "space_group": "P2_1/c", "property": "magnetic ground state among collinear orders", "method": {"name": "r²SCAN", "program": "dft", "known_error": "On compounds of Ce, Yb and the actinides in our tests, it told rightly whether a magnet has a net moment or is an antiferromagnet in 29 of 41, and gave moments to 30 of 43 that have no magnetic order."}, "notes": ["The values leave out spin–orbit coupling.", "Where empty 5f levels set the gap, that in r²SCAN can be far narrower than a hybrid functional's, and we haven't tested it against measurement.", "With spin–orbit coupling a gap in r²SCAN is usually too narrow, so it needn't be nearer the real one than the gap without."], "values": {"magnetic_order": "none", "kind_of_order_is_decided_in_this_method": true, "net_moment_μB_per_formula_unit": 0.0}, "structure": {"cell": {"a": 7.804, "b": 7.725, "c": 6.798, "beta": 113}, "sites": [["Na", "2a", 0, 0, 0], ["Na", "4e", 0.3599, 0.1779, 0.9035], ["Np", "2c", 0, 0, 0.5], ["O", "4e", 0.1231, 0.2154, 0.5424], ["O", "4e", 0.158, 0.561, 0.2832], ["O", "4e", 0.2258, 0.5914, 0.8725], ["O", "4e", 0.474, 0.0526, 0.2484], ["H", "4e", 0.2098, 0.7152, 0.8406], ["H", "4e", 0.3807, -0.008, 0.2913], ["H", "4e", 0.4121, 0.5669, 0.1202]], "relaxed_in": "r²SCAN", "starting_structure": "a measured one from the Crystallography Open Database"}, "ground_state": {"method": "r²SCAN", "program": "dft", "energy_above_hull_meV_per_atom": 5}, "notes_on_the_results": {"notes": ["No moments survive from a start with parallel spins."]}}